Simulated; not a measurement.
{"formula": "Na2Cu4S3", "space_group": "C2/m", "property": "point defect", "of": {"defect": "Cl on S's site", "site": ["S", "4i", 0.3355, 0, 0.8859]}, "method": {"name": "r²SCAN supercell at one k-point, searched from several starting structures in PBEsol, corrected for its size, and set against HSE06's band edges", "program": "VASP 6.6.1, with our DFT code for the band edges and the permittivity, and pydefect 0.10.1 for the correction"}, "notes": ["Charges from +1 to −1 were calculated, in a supercell of 54 atoms whose images lie 9.8 Å apart. There, at one mean-value k-point, away from Γ, VASP relaxed 13 defect structures with PBEsol, and then, with r²SCAN, the best at each charge that the defect held. A relaxation stops, often at its first step in the second functional, once it is predicted to gain under 4 meV more in the first or 8 meV in the second, and that gain is counted. One that runs out of steps may have up to 50 meV left. The size correction (after Kumagai and Oba) uses a static permittivity of 10.3 to 16.0 by axis, from our DFT code's perturbation theory with r²SCAN. That functional gives this crystal a direct gap of only 0.13 eV, so the permittivity is a rough one, from a coarse k-mesh that avoids the points of high symmetry. Of three sites it is on the one that is lowest at a charge of +1, by 0.09 and 0.55 eV in PBEsol. Its other charges were started only there, and on another site its levels may differ.", "Cl₂ is taken as no richer than at 1000 K and 1 bar, and all else is at 0 K.", "Only the nearest neighbours are listed, so longer bonds may be left out.", "The remaining notes are on the crystal's structure and ground state.", "r²SCAN puts Cu's and Ag's filled d levels too high, so such a compound's gap is typically 0.6 to 1.1 eV too narrow, and can close."], "caution": "Some of these results are doubtful; see the notes after them.", "values": {"host_band_gap_eV": 0.78, "stable_charges": [1, -1], "further_charges_may_be_stable": true, "transition_levels": [{"charges": "+1/-1", "above_valence_band_eV": 0.5, "below_conduction_band_eV": 0.28}], "formation_energy_with_fermi_level_at_valence_band_top_eV": {"+1": 1.19, "-1": 2.19}, "formation_energy_with_fermi_level_in_mid_gap_eV": 1.58, "growth_for_these_energies": {"favours_the_defect": "most", "chemical_potentials_from_elements_at_0_K_eV": {"Cl": -2.42, "S": -0.75}, "in_equilibrium_with": ["the phases into which the crystal would decompose, in its place", "elemental Cu", "solid NaCu₅S₃ from our own calculations", "solid Na₃Cu₄S₄ from the Materials Project", "solid NaCl from the Materials Project"]}}, "structure": {"cell": {"a": 15.959, "b": 3.798, "c": 10.198, "beta": 107.92}, "sites": [["Na", "4i", 0.1688, 0, 0.3423], ["Na", "4i", 0.3122, 0, 0.1573], ["Cu", "4i", 0.0896, 0, 0.0079], ["Cu", "4i", 0.0863, 0, 0.5869], ["Cu", "4i", 0.475, 0, 0.8676], ["Cu", "4i", 0.4843, 0, 0.6178], ["S", "4i", 0.0282, 0, 0.7722], ["S", "4i", 0.3355, 0, 0.8859], ["S", "4i", 0.3509, 0, 0.4554]], "relaxed_in": "r²SCAN", "starting_structure": "a measured one from the Crystallography Open Database"}, "ground_state": {"method": "r²SCAN", "program": "our DFT code", "energy_above_hull_meV_per_atom": 19, "magnetic_order": "none"}, "notes_on_the_results": {"notes": ["Aligned by the mean electrostatic potential, HSE06's valence-band top lies 0.61 eV below r²SCAN's, and its conduction-band bottom 0.03 eV above r²SCAN's, whose gap is 0.14 eV with the supercell's settings. Unless it is said below, a deep level stays put while those edges move, so its depth changes by that edge's shift.", "The level (+1/−1) is where those two charges cross, but the charge 0 may be stable between them, since not every starting structure settled in the search for a distortion that traps its electron. The charge of −1 may not be stable at all, since the state at a charge of 0 may lie lower.", "At a charge of +1, it has 3 Cu at 2.57 to 2.77 Å and 5 Na at 2.87 to 3.00 Å, where S had 3 Cu at 2.29 to 2.33 Å and 5 Na at 2.90 to 2.99 Å. At a charge of −1, it has 5 Na at 2.66 to 3.06 Å and 3 Cu at 2.86 to 3.16 Å, where S had 3 Cu at 2.29 to 2.33 Å and 5 Na at 2.90 to 2.99 Å, and lies 0.7 Å off the site.", "These energies put the crystal 19 meV per atom above its competing phases of other formulas, which is within the functional's error, so it is taken as level with them, which narrows the chemical potentials' range or fixes them.", "Not every starting structure settled in the search for a distortion that traps an electron at a charge of +1, so a lower state at a charge of 0 may have been missed.", "These further numbers aren't settled. By r²SCAN's own states, at +1, 0 and −1, (+1/0) lies 0.30 eV inside the conduction band. A carrier in a wide orbital is counted from its band edge there, and moves with it from r²SCAN to HSE06. The energy of so spread a hole depends on the cell. At its one k-point, the perfect crystal's highest filled level lies 0.12 eV below the valence-band top."], "on_the_method": {"known_error": "Twenty donors' levels were 0.15 eV from measured ones on average, but the seven deeper than 0.1 eV were 0.4 off and the worst 1.4; formation energies were 0.5 eV off for Schottky and Frenkel pairs, nearly all in halides, and a like calculation of neutral oxygen vacancies was 0.8 eV off."}}, "run_times": {"this_property": ["Our DFT code, r²SCAN single point (18 atoms, 36 k-points): 15 s on 4 vCPUs (AMD EPYC).", "Our DFT code, HSE06 single point, 2 runs (18 atoms, 60 k-points): 3.0 to 3.8 min each on 16 vCPUs (AMD EPYC).", "Our DFT code, HSE06 single point with band energies (18 atoms, 60 k-points, bands at 5 k-points): 6.9 min on 16 vCPUs (AMD EPYC).", "Our DFT code, r²SCAN single point with band energies (18 atoms, 60 k-points, bands at 4 k-points): 18 s on 4 vCPUs (AMD EPYC).", "Our DFT code, r²SCAN DFPT permittivity and Born charges with their ground state (18 atoms, 36 k-points): 5.8 min on 16 vCPUs (AMD EPYC).", "Our DFT code, r²SCAN DFPT Γ-point phonons with their ground state (18 atoms, 36 k-points): 30 min on 16 vCPUs (AMD EPYC).", "pydefect, finite-size charge corrections, 12 runs: 2 to 3 s each on 4 vCPUs (AMD EPYC), summing to 29 s.", "Its runs, timed or not, include those on the perfect crystal, and any on an element, but not those behind its hull of competing phases."]}}